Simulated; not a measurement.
{"material": "amorphous Si₆₈B₃₂ at 2.397 g/cm³", "family": "covalent amorphous films", "design": {"base": "Si", "second": "B", "second_percent": 32, "third": null, "third_percent": 0, "fourth": null, "fourth_percent": 0, "packing": 102}, "nominal_atomic_percent": {"B": 32.0, "Si": 68.0}, "method": "One cell of this glass, which learned potentials quenched from the melt and DFT then relaxed. One cell's values scatter about the glass's. Springs hindered gas molecules from forming while it was hot, and where there is Si they also hinder any O from bonding to C or H. The density is an input. So fast a quench leaves far more dangling bonds than a real film has, and the composition may really crystallise or unmix. VASP then calculated the cells in r²SCAN+rVV10 at one k-point, without spin. A cell counts as relaxed if no force is over 0.15 eV/Å. A learned potential proposes how the ions follow a strain or a field, and directions in which it slides are pinned. That can leave one cell's modulus a fifth too high. The moduli are Voigt's averages, an upper bound. Neighbours are counted within 0.4 Å of the sum of their covalent radii but not across four-membered rings, and their means are over the atoms other than hydrogen. The mean bond length averages each kind of bond's median, and leaves out bonds to hydrogen. The formation energy is from the elements' crystals and molecules, whose runs had their own cutoff and k-meshes, with no correction. The electrons' responses are plain r²SCAN's. The spectrum is of independent electrons on a finer mesh, with the empty bands raised by HSE06's shift. The index is at 633 nm, from ε∞ in a finite field, with that spectrum's dispersion. A defect's absorption can pull a cell's index below √ε∞.", "check_against_measurements": {"summary": "Against measurements on deposited films, at their measured densities, this method's mean error, and its root-mean-square error in a change, were: Young's modulus 15% high and 31% (9 cases, and 4 with no value); index 31% high and 76% (10 cases, and 7 with no value); dielectric constant κ 4% low and 23% (13 cases, and 1 with no value). Over amorphous materials of all sorts, they were 1% high and 2% for 50 bond lengths, and 1% high and 13% for 53 coordination numbers. The index did no better than predicting no change. No formation energy or thermal conductivity was compared.", "properties": {"Young's modulus": {"bar": "missed, with an error in a change of 31%, against a bar of 22% and 143% for predicting no change", "least_change_taken_as_resolved": "37%"}, "dielectric constant κ": {"bar": "missed, with an error in a change of 23%, against a bar of 15% and 40% for predicting no change", "least_change_taken_as_resolved": "27%"}, "mean bond length": {"bar": "missed, with an error in a change of 2.7% among films, against a bar of 2% and 22% for predicting no change", "least_change_taken_as_resolved": "4%"}, "mean coordination number": {"bar": "missed, with an error in a change of 13% (15% among films), against a bar of 10% and 69% for predicting no change", "least_change_taken_as_resolved": "17%"}}, "failed": {"refractive index": "an error in a change of 76%, against a bar of 3.5% and 18% for predicting no change"}}, "atoms_in_the_cell": {"B": 32, "Si": 68}, "density_g_per_cm3": 2.397, "youngs_modulus_gpa": 137.275, "mean_coordination": 4.56, "mean_bond_length_angstrom": 2.128, "formation_energy_ev_per_atom": 0.27, "pressure_gpa": 0.513, "bulk_modulus_gpa": 96.183, "shear_modulus_gpa": 54.383, "hse06_gap_between_levels_at_gamma_ev": 0.303, "failures": ["It gave no response to a field. Its gap in r²SCAN is under 0.25 eV, which is too narrow for a finite field."], "structure_from_the_learned_potential": {"cubic_cell_side_angstrom": 11.604, "positions_angstrom": {"B": [[7.46, 1.796, 9.078], [4.918, 5.175, 8.313], [3.87, 1.845, 7.134], [0.661, 8.51, 2.416], [3.51, 10.98, 8.55], [3.201, 10.956, 5.687], [2.784, 7.791, 4.105], [4.11, 8.435, 3.069], [5.387, 0.883, 6.958], [4.483, 0.855, 8.485], [2.523, 0.94, 6.355], [3.388, 8.342, 1.39], [7.438, 7.005, 2.86], [6.352, 5.885, 7.572], [1.901, 9.318, 1.478], [3.144, 7.027, 2.522], [5.146, 10.91, 7.966], [3.433, 9.873, 2.187], [2.733, 0.86, 8.126], [1.175, 8.556, 4.05], [6.473, 9.042, 5.555], [10.932, 5.845, 0.019], [2.331, 10.988, 7.212], [6.642, 6.005, 4.111], [1.462, 7.074, 3.173], [1.807, 7.571, 1.491], [4.136, 0.908, 5.624], [10.53, 6.899, 6.413], [9.514, 6.271, 5.187], [11.162, 5.439, 5.653], [3.763, 10.038, 7.139], [9.682, 8.089, 5.457]], "Si": [[10.368, 8.815, 1.862], [5.145, 4.664, 3.991], [6.702, 2.938, 1.203], [8.366, 9.47, 6.059], [8.821, 0.134, 5.704], [4.05, 5.262, 2.068], [8.457, 3.327, 6.053], [5.854, 5.057, 0.48], [0.3, 1.576, 3.487], [2.641, 4.494, 10.957], [11.275, 5.301, 9.739], [9.939, 6.62, 8.316], [4.9, 4.192, 10.096], [9.107, 7.888, 3.562], [7.912, 5.531, 8.651], [9.348, 11.005, 1.612], [9.888, 8.483, 9.669], [6.416, 9.501, 8.861], [0.334, 3.755, 2.594], [10.484, 3.388, 8.662], [1.635, 3.935, 8.938], [0.958, 5.338, 4.162], [3.014, 6.839, 5.79], [8.892, 3.06, 0.34], [0.556, 10.116, 7.365], [6.157, 7.856, 7.213], [5.555, 1.844, 9.839], [9.633, 7.382, 0.105], [0.039, 8.604, 5.686], [4.131, 0.09, 1.944], [10.157, 1.043, 0.073], [0.535, 9.143, 9.499], [9.601, 0.862, 3.486], [7.358, 6.962, 0.789], [10.746, 1.12, 9.063], [5.091, 0.849, 3.929], [3.057, 9.981, 10.172], [5.293, 10.707, 5.832], [8.472, 0.24, 9.816], [3.828, 6.734, 9.296], [1.403, 1.662, 9.402], [6.303, 2.72, 3.489], [3.897, 8.112, 7.425], [5.978, 8.018, 3.924], [2.694, 9.867, 4.037], [7.608, 5.521, 5.861], [5.704, 0.958, 0.394], [0.917, 1.008, 11.592], [1.232, 6.371, 11.598], [8.76, 5.443, 3.354], [6.448, 8.858, 11.167], [1.461, 6.953, 9.159], [7.317, 1.54, 7.068], [10.794, 0.306, 6.89], [4.216, 8.269, 11.156], [2.423, 3.645, 1.494], [8.616, 9.956, 8.426], [7.401, 10.932, 0.235], [10.156, 4.703, 1.443], [3.12, 4.633, 5.221], [3.571, 3.893, 7.379], [10.861, 3.591, 6.376], [8.559, 2.99, 3.771], [0.914, 6.567, 6.817], [8.346, 3.481, 9.67], [1.266, 10.338, 11.478], [2.156, 1.383, 1.952], [0.701, 1.714, 5.782]]}}, "structure_relaxed_by_dft": {"cubic_cell_side_angstrom": 11.604, "positions_angstrom": {"B": [[7.497, 1.871, 9.049], [4.826, 5.177, 8.325], [3.896, 1.838, 7.117], [0.62, 8.443, 2.411], [3.529, 10.972, 8.591], [3.188, 10.928, 5.706], [2.786, 7.777, 4.078], [4.157, 8.373, 3.051], [5.429, 0.867, 6.935], [4.525, 0.853, 8.483], [2.543, 0.923, 6.358], [3.43, 8.318, 1.395], [7.449, 7.02, 2.861], [6.294, 5.894, 7.604], [1.942, 9.355, 1.59], [3.153, 7.002, 2.499], [5.177, 10.89, 8.0], [3.531, 9.843, 2.201], [2.77, 0.861, 8.142], [1.164, 8.539, 4.007], [6.496, 9.097, 5.458], [10.916, 5.833, 0.091], [2.329, 10.985, 7.247], [6.7, 5.934, 4.108], [1.482, 7.018, 3.153], [1.804, 7.575, 1.479], [4.178, 0.836, 5.602], [10.519, 6.922, 6.455], [9.536, 6.265, 5.203], [11.189, 5.451, 5.678], [3.742, 10.006, 7.181], [9.706, 8.12, 5.438]], "Si": [[10.361, 8.789, 1.804], [5.09, 4.739, 3.994], [6.693, 2.976, 1.187], [8.377, 9.497, 6.016], [8.871, 0.153, 5.747], [4.028, 5.243, 2.039], [8.498, 3.308, 5.984], [5.813, 5.063, 0.442], [0.305, 1.553, 3.509], [2.587, 4.394, 10.938], [11.219, 5.398, 9.787], [9.883, 6.666, 8.339], [4.847, 4.172, 10.085], [9.179, 7.828, 3.552], [7.848, 5.59, 8.682], [9.368, 10.981, 1.576], [9.865, 8.526, 9.696], [6.482, 9.463, 8.819], [0.295, 3.725, 2.616], [10.563, 3.395, 8.677], [1.543, 3.945, 8.889], [0.938, 5.316, 4.145], [2.987, 6.864, 5.792], [8.871, 3.059, 0.333], [0.55, 10.121, 7.436], [6.147, 7.856, 7.14], [5.571, 1.895, 9.837], [9.602, 7.357, 0.106], [0.043, 8.654, 5.697], [4.158, 0.073, 1.837], [10.205, 1.064, 0.082], [0.542, 9.136, 9.593], [9.626, 0.778, 3.478], [7.325, 6.942, 0.75], [10.738, 1.143, 9.162], [4.821, 1.146, 3.772], [3.077, 9.992, 10.239], [5.263, 10.605, 5.969], [8.373, 0.239, 9.76], [3.762, 6.742, 9.257], [1.436, 1.677, 9.409], [6.273, 2.809, 3.484], [3.912, 8.09, 7.431], [6.02, 8.034, 3.851], [2.741, 9.827, 4.01], [7.674, 5.495, 5.889], [5.773, 0.963, 0.371], [0.967, 1.053, 11.597], [1.229, 6.306, 0.027], [8.739, 5.434, 3.371], [6.433, 8.845, 11.135], [1.423, 6.946, 9.142], [7.343, 1.563, 7.036], [10.818, 0.326, 6.976], [4.207, 8.209, 11.149], [2.37, 3.633, 1.494], [8.672, 10.002, 8.39], [7.418, 10.9, 0.214], [10.106, 4.667, 1.473], [3.068, 4.65, 5.211], [3.53, 3.892, 7.358], [10.862, 3.592, 6.379], [8.557, 2.86, 3.713], [0.899, 6.635, 6.801], [8.399, 3.542, 9.669], [1.305, 10.388, 11.57], [2.193, 1.361, 1.995], [0.71, 1.722, 5.808]]}}, "run_times": ["melt and quenches on learned NEPs in LAMMPS, and an anneal on PET-MAD-S 1.6, 6 runs (100 atoms): 1,942 to 2,372 s each on 4 vCPUs (Intel Xeon).", "r²SCAN+rVV10 relaxation in VASP, 6 runs (100 atoms): 393 to 1,032 s each on 16 vCPUs (AMD EPYC).", "r²SCAN response to a field in VASP, with no result, 2 runs: 47 to 62 s each on 16 vCPUs (AMD EPYC).", "r²SCAN+rVV10 elastic constants in VASP, 6 runs (100 atoms): 418 to 1,713 s each on 16 vCPUs (AMD EPYC, Intel Xeon).", "HSE06 levels in VASP, 4 runs (100 atoms): 82 to 157 s each on 16 vCPUs (AMD EPYC).", "r²SCAN optical spectrum in VASP, 4 runs (100 atoms): 173 to 409 s each on 16 vCPUs (AMD EPYC, Intel Xeon).", "r²SCAN response to a field in VASP, 2 runs (100 atoms): 2,022 to 2,172 s each on 16 vCPUs (AMD EPYC).", "r²SCAN+rVV10 force constants in VASP, 2 runs (100 atoms): 329 to 524 s each on 16 vCPUs (AMD EPYC, Intel Xeon)."]}